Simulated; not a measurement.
{"formula": "NaSn(HPO4)F", "space_group": "Pnma", "property": "Mössbauer parameters", "of": {"nucleus": "119Sn"}, "method": {"name": "r²SCAN+rVV10", "program": "dft", "known_error": "In our tests its isomer shifts missed 27 measured ones by 0.12 mm/s on average, and its splittings were typically a quarter off, and too large for tin(II)."}, "notes": ["The parameters are for atoms at rest. Velocities are for the γ ray of 23.87 keV. The splitting has the sign of eQVzz, for the excited level's tabulated quadrupole moment Q of −132 mb (Stone, IAEA, INDC(NDS)-0833, 2021).", "The isomer shift is against CaSnO₃ or SnO₂, from the density at the nucleus by a straight line that is fitted to the measured shifts of 27 sites. How well it ranks similar crystals hasn't been tested.", "Spin–orbit coupling is left out, which can move the gradients at and beside Sn. In our tests it moved some heavy elements' by next to nothing, and Bi's in Bi₂Se₃ by over half.", "The remaining notes are on the crystal's structure and ground state.", "The gap in r²SCAN+rVV10 is typically 20 to 30% too narrow, by our tests."], "values": {"sites": {"Sn": {"isomer_shift_mm_per_s": 3.15, "quadrupole_splitting_mm_per_s": 2.29, "Vzz_1e21_V_per_m2": -27.6, "asymmetry": 0.03, "Vzz_axis": "at 39° to its shortest bond (to F)"}}}, "structure": {"cell": {"a": 4.74, "b": 5.187, "c": 18.553}, "sites": [["Na", "4c", 0.2252, 0.25, 0.008], ["Sn", "4c", 0.286, 0.25, 0.6411], ["H", "4c", 0.1822, 0.25, 0.2557], ["P", "4c", 0.263, 0.25, 0.3714], ["O", "4c", 0.3493, 0.25, 0.2872], ["O", "4c", 0.4461, 0.25, 0.1232], ["O", "8d", 0.0997, 0.5091, 0.9039], ["F", "4c", 0.1645, 0.25, 0.5358]], "relaxed_in": "r²SCAN+rVV10", "starting_structure": "a measured one from the Crystallography Open Database"}, "ground_state": {"method": "r²SCAN+rVV10", "program": "dft", "energy_above_hull_meV_per_atom": 0, "magnetic_order": "none"}, "notes_on_the_results": {"notes": ["By Löwdin's projections, Sn's valence shell holds 1.71 s and 1.29 p electrons, of which the p orbital along the axis of Vzz holds 0.63 electrons, and the two across it 0.33 each on average. These counts move charge from anions to cations, so they compare only between sites with like neighbours, and to about 0.03 electron. In our tests such counts followed large changes of a gradient, but not always those of about 10%. In a few test crystals an s electron was worth about +3.6 mm/s of shift, and a p electron −0.4."]}, "run_times": {"this_property": ["r²SCAN+rVV10 single point with electric field gradients (36 atoms, 84 k-points): 22 s on 16 vCPUs (AMD EPYC).", "r²SCAN+rVV10 single point (36 atoms, 84 k-points): 28 s on 16 vCPUs (AMD EPYC).", "Together these used 13 vCPU-minutes."]}}